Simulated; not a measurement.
{"formula": "La3RhO6", "space_group": "R-3", "property": "orbital make-up of the electronic states", "method": {"name": "r²SCAN, with Löwdin's projections of the states", "program": "our DFT code", "known_error": "In our tests on 61 crystals, our DFT code and VASP agreed within 0.05 eV on a centre and 1 point on a share nine times in ten, but another choice of orbitals often changes a share by 10 to 60% of itself, and typically moves a centre by 0.1 eV, or by 0.3 for an early metal's d and 0.7 for a metal's p."}, "notes": ["Our DFT code projects the states on free atoms' orbitals, made orthogonal by Löwdin's method, and our own script averages over energy, so counts and shares are approximate.", "A shell's centre is the mean energy of the middle 80% of its filled states, over all its element's atoms, and its marks are the means around their 10% and 90% points. Its count includes its share of the bonds, so a formally empty shell has one too.", "What a shell has below the lowest energy that is counted, as in the 2s bands of N, O and F, is left out, so its count can be short.", "Energies are from the valence-band top, and states are counted down to −12 eV. A shell may have gaps between its marks, so its centre is a mean and needn't be a level. Weight in a distant band can pull a mark far out, and the centre too.", "The shares of the highest filled and the lowest empty state are means over any states that are degenerate with them. Those within 0.3 eV can differ, since a flatter band nearby can outweigh that state.", "The rest of the states lies in shells that aren't named, such as most elements' outer s, or in no orbital, as between the atoms. Most metals' empty p shells aren't projected on, so their neighbours' counts and shares take in part of that weight.", "The d shell of La is wide enough to take in part of the neighbours' states, so its weight in the filled states can be too high.", "The f shell of La is empty in the free atom, so its count is mixed in from other states, and its weight in the filled states depends much on the projection.", "r²SCAN puts the empty f levels of La too low, so their share of the lowest empty states can be too high.", "The remaining notes are on the crystal's structure and ground state.", "In our tests on compounds of Rh, Ir, Pd, Pt or Au with oxygen or a halogen, the gap in r²SCAN was typically 30 to 50% narrower than HSE06's, which may itself be too wide."], "structure": {"cell": {"a": 10.173, "c": 10.376}, "sites": [["La", "18f", 0.0477, 0.2686, 0.1805], ["Rh", "3a", 0, 0, 0], ["Rh", "3b", 0, 0, 0.5], ["O", "18f", 0.0308, 0.194, 0.904], ["O", "18f", 0.0394, 0.1989, 0.3992]], "relaxed_in": "r²SCAN", "starting_structure": "a calculated one from the Alexandria database"}, "values": {"filled_shells": {"La 5d": {"electrons_per_atom": 1.2, "centre_eV": -3.6, "lower_mark_eV": -5.0, "upper_mark_eV": -1.8}, "La 4f": {"electrons_per_atom": 0.2, "centre_eV": -2.62, "lower_mark_eV": -4.5, "upper_mark_eV": -1.1}, "Rh 4d": {"electrons_per_atom": 7.3, "centre_eV": -2.45, "lower_mark_eV": -5.2, "upper_mark_eV": -0.1}, "O 2p": {"electrons_per_atom": 4.8, "centre_eV": -3.19, "lower_mark_eV": -4.9, "upper_mark_eV": -1.7}}, "shares_within_0.3_eV_of_the_valence_band_top_percent": {"Rh 4d": 67, "O 2p": 26, "La 5d": 4, "La 4f": 1, "the rest": 2}, "shares_within_0.3_eV_of_the_conduction_band_bottom_percent": {"Rh 4d": 52, "O 2p": 31, "La 5d": 6, "La 4f": 4, "the rest": 7}, "shares_of_the_highest_filled_state_percent": {"Rh 4d": 63, "O 2p": 32, "La 5d": 2, "La 4f": 1, "the rest": 2}, "shares_of_the_lowest_empty_state_percent": {"Rh 4d": 52, "O 2p": 30, "La 5d": 8, "La 4f": 3, "the rest": 7}}, "ground_state": {"method": "r²SCAN", "program": "our DFT code", "energy_above_hull_meV_per_atom": 61, "magnetic_order": "none"}, "run_times": {"this_property": ["Our DFT code, r²SCAN single point with density of states (20 atoms, 4×4×4 k-mesh, 9×9×9 k-mesh for the density of states): 32 s on 16 vCPUs (AMD EPYC)."]}}